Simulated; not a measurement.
{"formula": "V3O2Te4", "space_group": "C2/m", "property": "magnetic ground state among collinear orders", "method": {"name": "r²SCAN+rVV10", "program": "dft", "known_error": "On metals of V to Ni other than oxides and halides in our tests, it told rightly whether a magnet has a net moment or is an antiferromagnet in 82 of 96, made strong magnets' net moments 14% too large on average, and gave moments to 13 of 22 that have no magnetic order. Its competing phases and elements may have used any of our builds. Put on one zero, their energies agreed within 0.13 meV per atom in nine of ten, but about one magnetic run in fifty ended in another state."}, "notes": ["The moments are spins alone, and a site's is that within a sphere whose radius is about 0.4 of its atom's shortest bond.", "A label such as V1 counts that element's sites, in the structure's order.", "The values with spin–orbit coupling rest on a further run, with no atom moved and the spins started along c. All the others leave it out.", "The polarisation is averaged over about 0.1 eV.", "Moments that are too large can reverse the polarisation's sign, as they do in iron.", "In our tests, without rVV10, r²SCAN made most magnetic metals' net moments too large, a few by over half. A weak moment can be several times too large, and even a large one may not be real.", "r²SCAN's large moments on V made several metals' volumes over 5% too large in our tests."], "caution": "Some of these results are doubtful; see the notes after them.", "structure": {"cell": {"a": 14.081, "b": 3.189, "c": 10.703, "beta": 117.67}, "sites": [["V", "2a", 0, 0, 0], ["V", "4i", 0.3022, 0, 0.6319], ["O", "4i", 0.2731, 0, 0.4232], ["Te", "4i", 0.0087, 0, 0.2711], ["Te", "4i", 0.3206, 0, 0.8987]], "relaxed_in": "r²SCAN+rVV10", "starting_structure": "a calculated one, made by putting other elements into a structure from the Materials Project or the Crystallography Open Database and relaxing it with the learned potential PET-OMat"}, "values": {"magnetic_order": "ferromagnetic", "kind_of_order_is_decided_in_this_method": false, "net_moment_μB_per_formula_unit": 5.36, "magnetisation_T": 0.29, "site_moments_μB": {"V1": 2.21, "V2": 1.23, "O": -0.08, "Te1": -0.08, "Te2": -0.08}, "spin_polarisation_at_fermi_level_percent": 76, "with_spin_orbit": {"sizes_of_spin_moments_μB": {"V": {"from": 1.26, "to": 2.28}}, "net_spin_moment_μB_per_formula_unit": 5.64}, "without_it_on_the_same_k_points": {"sizes_of_spin_moments_μB": {"V": {"from": 1.26, "to": 2.28}}, "net_spin_moment_μB_per_formula_unit": 5.67}, "list_of_orders": [{"order": "parallel spins", "energy_meV_per_magnetic_atom": 0}, {"order": "spins opposed in none of the V2–V2 pairs at 2.97 Å, none of the V1–V2 pairs at 3.94 Å and all at 6.95 Å", "energy_meV_per_magnetic_atom": 3.8}, {"order": "spins opposed in all of the V2–V2 pairs at 2.97 Å, none of the V1–V2 pairs at 3.94 Å and none at 6.95 Å", "energy_meV_per_magnetic_atom": 14.2}]}, "ground_state": {"method": "r²SCAN+rVV10", "program": "dft", "energy_above_hull_meV_per_atom": 201}, "notes_on_the_results": {"notes": ["By their coarse meshes of k-points, the list's energies can be several meV off.", "The crystal's relaxation moved far from the starting structure.", "The magnetic order is undecided, since the lowest states are too close to rank with confidence. One of them has opposed spins and no net moment, and the values are for another.", "This is the lowest state found from 20 collinear starts. The list's distances and energies, per V, are from rougher runs with fewer k-points, on the structure relaxed from parallel spins. With the two compared states relaxed and with the full k-points, the best other state lies 2.6 meV per V higher. The list leaves out further states, from +14.3 up."]}}